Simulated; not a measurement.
{"formula": "NbFeB4", "space_group": "P6/mmm", "property": "orbital make-up of the electronic states", "method": {"name": "r²SCAN, with Löwdin's projections of the states", "program": "our DFT code", "known_error": "In our tests on 61 crystals, our DFT code and VASP agreed within 0.05 eV on a centre and 1 point on a share nine times in ten, but another choice of orbitals often changes a share by 10 to 60% of itself, and typically moves a centre by 0.1 eV, or by 0.3 for an early metal's d and 0.7 for a metal's p."}, "notes": ["Our DFT code projects the states on free atoms' orbitals, made orthogonal by Löwdin's method, and our own script averages over energy, so counts and shares are approximate.", "A shell's centre is the mean energy of the middle 80% of its filled states, over all its element's atoms, and its marks are the means around their 10% and 90% points. Its count includes its share of the bonds, so a formally empty shell has one too.", "Energies are from the Fermi level, and states are counted down to −12 eV, or −17 for Nb 4d and B 2p. A shell may have gaps between its marks, so its centre is a mean and needn't be a level. Weight in a distant band can pull a mark far out, and the centre too.", "Densities of states are of both spins, and are converged to about 5%, except beside narrow peaks and in dips. Those at the Fermi level are averaged over about 0.1 eV, so beside a steep edge they take in its tail.", "The rest of the states lies in shells that aren't named, such as most elements' outer s, or in no orbital, as between the atoms. Most metals' empty p shells aren't projected on, so their neighbours' counts and shares take in part of that weight.", "The remaining notes are on the crystal's structure and ground state.", "r²SCAN puts the magnetic metals Cr, Fe and Co too low in energy beside many of their compounds, so one that has been made can seem unstable, most of all where that element is among its competing phases.", "r²SCAN can give a metal moments that are too large, or that the real one lacks, and can choose the wrong order."], "caution": "The crystal's structure or ground state is in some doubt; see the notes after the results.", "structure": {"cell": {"a": 3.061, "c": 6.2}, "sites": [["Nb", "1a", 0, 0, 0], ["Fe", "1b", 0, 0, 0.5], ["B", "4h", "1/3", "2/3", 0.2684]], "relaxed_in": "r²SCAN", "starting_structure": "a calculated one from the Open Quantum Materials Database"}, "values": {"filled_shells": {"Nb 4d": {"electrons_per_atom": 4.1, "centre_eV": -4.54, "lower_mark_eV": -10.0, "upper_mark_eV": -1.0}, "Fe 3d": {"electrons_per_atom": 6.7, "centre_eV": -2.99, "lower_mark_eV": -6.2, "upper_mark_eV": -0.6}, "B 2p": {"electrons_per_atom": 2.6, "centre_eV": -6.16, "lower_mark_eV": -11.0, "upper_mark_eV": -2.5}}, "states_at_the_fermi_level_per_eV_per_atom": 0.28, "mean_states_per_eV_per_atom_in_ranges_from_the_fermi_level": {"−1.5 to 0 eV": 0.36, "−0.3 to 0 eV": 0.3, "0 to 0.3 eV": 0.26, "0 to 1.5 eV": 0.39}, "shares_at_the_fermi_level_percent": {"Fe 3d": 50, "B 2p": 24, "Nb 4d": 20, "the rest": 5}, "states_at_the_fermi_level_per_eV_per_atom_of_its_element": {"Nb 4d": 0.35, "Fe 3d": 0.86, "B 2p": 0.1}}, "ground_state": {"method": "r²SCAN", "program": "our DFT code", "energy_above_hull_meV_per_atom": 121, "magnetic_order": "antiferromagnetic"}, "notes_on_the_results": {"notes": ["Within 1.5 eV of the Fermi level the density of states, per eV and atom and averaged over about 0.1 eV, is highest (0.54) at +0.80 eV. Within 1.5 eV of the Fermi level it is lowest (0.20) at +0.35 eV.", "The remaining notes are on the crystal's structure and ground state.", "In its magnetic order, a distortion strains the crystal by up to 0.6%, which is averaged out in the structure that is given."]}, "run_times": {"this_property": ["Our DFT code, r²SCAN single point with density of states (12 atoms, 12×12×12 k-mesh, 22×22×22 k-mesh for the density of states, spin-polarised): 74 s on 16 vCPUs (Intel Xeon)."]}}